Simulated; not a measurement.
{"material": "amorphous SiO₂/largely crystalline HfO₂ with an oxide layer of 50% Ba and 50% Y", "family": "dipole layers between amorphous silica and largely crystalline hafnia", "design": {"dopant": "Y", "codopant": "Ba", "share": 50}, "added_cations_1e14_per_cm2": {"Ba": 3.63, "Y": 3.63}, "method": "Learned potentials made this structure. NEP89 quenched the two films, and PET-MAD relaxed them, and then, with every mass set to 25 u, melted the middle of the stack at 5000 K, held it at 3200 K for 4.5 ps, cooled it to 1400 K in 9 ps and then to 100 K, and relaxed it. r²SCAN at 500 eV (PAW, Γ point, dipole correction) then relaxed it for up to 12 steps, towards 0.12 eV/Å. Atoms tagged 0 stayed where the potentials put them, and those tagged 2 moved as one body. The undoped stacks' and crystalline oxides' values were calculated beforehand in the DFT code, with the same PAW files. A threshold shift is the vacuum step of a blank, which is the same stack with a layer of HfO₂, less this stack's.", "check_against_measurements": "This method missed its check: for six elements, differences between mean shifts were 0.32 V off, where 0.25 was allowed and predicting no change gives 0.44. That supports a large change's direction, and not its size. The other quantities are unchecked. No measured shift was compared for Ba. Measured with Y alone, in other stacks: −0.14 V for 0.1 nm of its oxide, and −0.22 V for 0.7 nm (Zheng et al., IEEE Transactions on Electron Devices, 2022).", "limits": "There is no silicon channel, gate metal or fixed charge, and the layer was put at the interface by hand. The potentials have no explicit long-range electrostatics. PET-MAD's energies favour large dipoles more than r²SCAN's do, so it probably exaggerates differences between layers. The slab's free faces can set its gap. The melt's height is fixed by an assumed volume for each oxide, which the added thickness mostly repeats.", "note": "This is one small glass. Its step scatters from glass to glass by 0.6 to 1.2 V, depending on the layer, so only the mean of many is a prediction. A state's shares are as the DFT code divides it among the atoms, and another division would give other shares.", "zero_of_the_shifts": "The blank only adds HfO₂ to HfO₂, which should shift nothing, yet its vacuum step lies 0.26 ± 0.05 V from that of the stack with no layer, for an unknown cause. So the zero of these shifts is unsure by about that much, and those from the blank were mostly more negative than the measured ones.", "threshold_shift_of_all_cells_V": {"mean": -1.091, "standard_error": 0.063, "cells": 128, "mean_from_the_stack_with_no_layer": -0.827}, "r2SCAN": {"vacuum_step_hafnia_less_silica_eV": -0.156, "slab_gap_eV": 3.808, "highest_filled_state_shares": {"O": 0.94, "Si": 0.0, "Hf": 0.05, "Y": 0.01, "Ba": 0.0}, "lowest_empty_state_shares": {"O": 0.66, "Si": 0.31, "Hf": 0.0, "Y": 0.0, "Ba": 0.02}, "threshold_shift_V": -1.847, "largest_force_left_eV_per_angstrom": 0.063, "dopants": {"Ba": {"effective_coordination_number": 5.84, "oxygen_bond_angstrom": 2.689, "share_of_its_oxygens_on_Si": 0.62, "share_of_its_oxygens_on_Hf": 0.46}, "Y": {"effective_coordination_number": 5.05, "oxygen_bond_angstrom": 2.249, "share_of_its_oxygens_on_Si": 0.47, "share_of_its_oxygens_on_Hf": 0.58}}, "Si_O_Si_bridges": 40, "oxygens_on_one_Si": 16, "O_O_bonds": 0}, "structure_from_the_learned_potentials": {"cell_angstrom": [10.5, 10.5, 30.0], "elements": "O O Si O Si Si Si O O O O Si O O O O O O O Si O Si O Si O Si Si O O Si O Si O O O O O Si O O Si O Si Si O O Si O O O O Si Si O O O Si O Si O O O O O O O O Si O Si Si O Hf O O Hf O Hf O O Hf O Hf O O O O O Hf Hf O O Hf O O O O Hf O O Hf O O O O O O O Hf Hf O O O O Hf O Hf O Hf Hf O O Hf Hf Hf O O Hf O O Hf O Hf O O O O Hf O Hf O O O O O O O Y O Y O O O Ba Ba O Ba Ba O O Y Y", "tags": "011100011011011010010101011011011011110001000101111110110001100010011101221111111222212112211211212112111122122121222221122211212222211122112121111111111111111111", "positions_angstrom": [[1.367, 3.552, 9.164], [2.429, 3.453, 11.552], [6.776, 5.098, 9.728], [1.297, 5.358, 12.994], [2.68, 0.043, 7.368], [1.785, 3.06, 7.667], [7.221, 2.867, 6.052], [3.986, 2.272, 13.838], [8.877, 8.473, 10.802], [1.906, 1.447, 7.6], [8.562, 3.127, 12.959], [5.278, 6.338, 14.499], [5.672, 4.278, 8.756], [0.009, 7.399, 13.928], [5.256, 6.89, 12.906], [3.459, 10.0, 8.714], [2.771, 0.226, 11.932], [0.466, 3.497, 6.742], [2.461, 7.602, 8.694], [1.266, 0.605, 12.172], [6.526, 1.433, 5.651], [1.015, 7.745, 15.225], [8.234, 2.994, 7.404], [7.662, 9.54, 10.679], [9.153, 5.465, 6.674], [5.369, 7.453, 11.4], [5.094, 1.157, 13.948], [6.089, 9.77, 6.885], [6.449, 8.69, 11.414], [3.277, 0.551, 17.093], [8.081, 5.749, 8.993], [10.483, 8.743, 10.922], [0.926, 1.328, 13.626], [5.876, 3.805, 6.265], [8.728, 0.014, 14.33], [0.548, 7.285, 11.328], [5.897, 6.226, 10.481], [1.073, 3.182, 10.74], [10.291, 7.312, 7.988], [7.688, 7.738, 7.463], [4.943, 3.433, 7.576], [8.078, 0.371, 11.421], [8.811, 6.591, 7.795], [9.366, 3.856, 6.522], [3.839, 0.305, 6.221], [3.982, 8.102, 10.813], [5.399, 0.698, 6.617], [0.709, 1.609, 10.98], [10.177, 3.98, 10.982], [9.138, 5.75, 12.455], [4.629, 10.132, 14.368], [0.19, 6.381, 12.646], [8.834, 4.242, 11.832], [5.242, 8.067, 8.675], [7.468, 4.189, 10.884], [7.663, 8.871, 16.278], [3.756, 8.474, 9.246], [8.5, 3.417, 5.133], [6.584, 8.789, 8.052], [3.803, 9.47, 16.733], [1.511, 6.498, 16.066], [1.533, 9.385, 7.072], [3.312, 3.668, 7.365], [7.314, 9.8, 9.101], [10.247, 0.328, 20.252], [0.505, 9.265, 9.465], [5.182, 1.82, 7.808], [1.152, 1.687, 15.189], [1.433, 3.274, 15.394], [3.778, 9.005, 15.138], [1.046, 8.33, 8.251], [0.262, 9.812, 12.077], [8.292, 9.722, 23.333], [4.794, 0.658, 24.86], [2.396, 0.837, 15.776], [10.039, 8.824, 20.506], [0.812, 7.101, 20.572], [2.947, 0.119, 20.309], [8.236, 1.795, 21.04], [6.524, 0.368, 19.612], [10.346, 2.224, 20.953], [10.04, 5.59, 23.051], [1.288, 4.471, 23.337], [3.042, 0.334, 23.048], [3.041, 5.582, 23.042], [10.412, 1.451, 16.215], [10.042, 0.339, 23.04], [4.223, 1.768, 20.393], [8.523, 0.762, 19.254], [6.542, 7.058, 24.433], [1.29, 0.656, 24.861], [4.268, 5.147, 14.819], [9.224, 10.219, 16.238], [1.288, 3.098, 24.811], [9.247, 9.346, 18.554], [9.972, 5.367, 18.34], [4.787, 3.1, 24.815], [7.798, 1.314, 13.184], [3.04, 3.056, 22.855], [6.44, 1.571, 14.809], [6.179, 2.148, 20.827], [8.289, 5.91, 24.867], [6.41, 8.425, 18.651], [2.409, 3.587, 18.501], [2.435, 0.506, 18.439], [1.5, 9.448, 21.267], [10.041, 8.313, 22.854], [6.541, 8.311, 22.85], [6.488, 5.265, 20.237], [10.042, 7.06, 24.439], [4.791, 5.908, 24.856], [5.432, 6.948, 20.761], [10.042, 3.063, 22.853], [8.216, 9.478, 21.22], [3.042, 7.055, 24.43], [3.041, 8.308, 22.846], [10.043, 1.806, 24.435], [6.543, 0.339, 23.043], [6.542, 1.804, 24.438], [2.963, 3.531, 20.387], [1.785, 1.772, 20.848], [8.293, 0.657, 24.861], [1.291, 9.722, 23.332], [3.042, 1.805, 24.439], [9.997, 5.576, 20.265], [4.964, 4.136, 21.199], [8.291, 8.352, 24.806], [2.878, 7.385, 20.88], [4.791, 8.35, 24.804], [8.293, 3.098, 24.809], [4.791, 4.467, 23.336], [6.542, 5.586, 23.045], [8.292, 4.474, 23.338], [3.095, 5.623, 20.076], [4.692, 9.708, 21.253], [8.3, 4.734, 21.153], [1.294, 8.35, 24.805], [4.793, 9.721, 23.332], [9.796, 2.577, 19.056], [6.348, 8.755, 20.6], [1.294, 5.909, 24.862], [8.691, 7.166, 20.065], [6.536, 3.06, 22.858], [0.953, 4.206, 21.096], [4.672, 1.338, 17.168], [3.197, 8.556, 19.426], [6.667, 5.714, 18.336], [8.136, 7.302, 17.866], [6.758, 6.042, 15.003], [2.716, 4.03, 13.759], [5.875, 0.995, 12.512], [0.076, 8.779, 16.051], [6.554, 3.31, 19.36], [3.495, 6.497, 17.604], [7.935, 7.975, 13.798], [4.723, 7.687, 15.287], [4.201, 1.701, 10.756], [6.287, 3.475, 16.713], [2.314, 8.608, 14.619], [7.927, 0.959, 17.321], [6.121, 10.132, 17.352], [0.54, 3.572, 17.515]]}, "structure_after_r2SCAN": {"cell_angstrom": [10.5, 10.5, 30.0], "elements": "O O Si O Si Si Si O O O O Si O O O O O O O Si O Si O Si O Si Si O O Si O Si O O O O O Si O O Si O Si Si O O Si O O O O Si Si O O O Si O Si O O O O O O O O Si O Si Si O Hf O O Hf O Hf O O Hf O Hf O O O O O Hf Hf O O Hf O O O O Hf O O Hf O O O O O O O Hf Hf O O O O Hf O Hf O Hf Hf O O Hf Hf Hf O O Hf O O Hf O Hf O O O O Hf O Hf O O O O O O O Y O Y O O O Ba Ba O Ba Ba O O Y Y", "tags": "011100011011011010010101011011011011110001000101111110110001100010011101221111111222212112211211212112111122122121222221122211212222211122112121111111111111111111", "positions_angstrom": [[1.367, 3.552, 9.164], [2.296, 3.524, 11.586], [6.758, 5.114, 9.726], [1.14, 5.41, 12.992], [2.68, 0.043, 7.368], [1.785, 3.06, 7.667], [7.221, 2.867, 6.052], [3.791, 2.362, 13.746], [8.831, 8.53, 10.787], [1.906, 1.447, 7.6], [8.438, 3.196, 12.996], [5.117, 6.518, 14.567], [5.672, 4.278, 8.756], [-0.206, 7.448, 13.868], [5.285, 6.966, 12.945], [3.459, 10.0, 8.714], [2.652, 0.292, 12.075], [0.466, 3.497, 6.742], [2.461, 7.602, 8.694], [1.128, 0.672, 12.17], [6.526, 1.433, 5.651], [0.725, 7.896, 15.187], [8.234, 2.994, 7.404], [7.617, 9.594, 10.685], [9.153, 5.465, 6.674], [5.355, 7.477, 11.413], [4.863, 1.222, 13.879], [6.089, 9.77, 6.885], [6.41, 8.724, 11.395], [2.773, 0.695, 16.962], [8.081, 5.749, 8.993], [10.434, 8.772, 10.912], [0.59, 1.511, 13.489], [5.876, 3.805, 6.265], [8.493, 0.12, 14.287], [0.478, 7.308, 11.304], [5.882, 6.239, 10.499], [0.99, 3.2, 10.724], [10.291, 7.312, 7.988], [7.688, 7.738, 7.463], [4.943, 3.433, 7.576], [7.952, 0.441, 11.433], [8.811, 6.591, 7.795], [9.366, 3.856, 6.522], [3.839, 0.305, 6.221], [3.961, 8.108, 10.816], [5.399, 0.698, 6.617], [0.716, 1.602, 10.86], [10.068, 3.938, 10.954], [9.017, 5.779, 12.375], [4.389, 10.243, 14.426], [0.046, 6.427, 12.615], [8.746, 4.248, 11.824], [5.242, 8.067, 8.675], [7.401, 4.162, 10.861], [7.244, 9.114, 16.096], [3.756, 8.474, 9.246], [8.5, 3.417, 5.133], [6.584, 8.789, 8.052], [3.327, 9.609, 16.66], [1.274, 6.699, 16.055], [1.533, 9.385, 7.072], [3.312, 3.668, 7.365], [7.314, 9.8, 9.101], [9.538, 0.576, 20.122], [0.505, 9.265, 9.465], [5.182, 1.82, 7.808], [0.734, 1.851, 15.071], [1.104, 3.412, 15.304], [3.406, 9.136, 15.073], [1.046, 8.33, 8.251], [0.167, 9.856, 12.053], [7.56, 9.993, 23.167], [4.062, 0.928, 24.694], [1.925, 0.91, 15.613], [9.293, 9.059, 20.309], [-0.0, 7.324, 20.347], [2.265, 0.365, 20.186], [7.546, 2.04, 20.903], [5.862, 0.615, 19.383], [9.658, 2.486, 20.816], [9.307, 5.861, 22.885], [0.555, 4.742, 23.171], [2.31, 0.605, 22.882], [2.308, 5.852, 22.876], [9.967, 1.663, 16.074], [9.31, 0.61, 22.874], [3.517, 2.018, 20.26], [7.857, 1.052, 19.118], [5.809, 7.328, 24.267], [0.557, 0.927, 24.695], [4.236, 5.204, 14.752], [8.862, 10.357, 16.296], [0.555, 3.369, 24.645], [8.665, 9.621, 18.352], [9.211, 5.565, 18.042], [4.054, 3.37, 24.649], [7.587, 1.401, 13.184], [2.307, 3.326, 22.689], [6.183, 1.657, 14.754], [5.476, 2.338, 20.689], [7.556, 6.18, 24.701], [5.715, 8.667, 18.364], [1.754, 3.792, 18.402], [1.883, 0.703, 18.276], [0.756, 9.653, 21.1], [9.308, 8.583, 22.688], [5.808, 8.582, 22.684], [5.802, 5.467, 20.105], [9.309, 7.331, 24.273], [4.059, 6.179, 24.69], [4.851, 7.188, 20.511], [9.31, 3.334, 22.687], [7.483, 9.697, 21.02], [2.309, 7.325, 24.264], [2.309, 8.578, 22.68], [9.31, 2.077, 24.269], [5.81, 0.609, 22.877], [5.81, 2.075, 24.272], [2.253, 3.791, 20.282], [1.083, 2.001, 20.713], [7.56, 0.927, 24.695], [0.558, 9.992, 23.166], [2.309, 2.075, 24.273], [9.244, 5.78, 19.977], [4.254, 4.396, 21.029], [7.558, 8.622, 24.64], [1.968, 7.638, 20.776], [4.058, 8.62, 24.638], [7.561, 3.369, 24.642], [4.058, 4.737, 23.17], [5.81, 5.856, 22.879], [7.559, 4.744, 23.172], [2.353, 5.897, 20.003], [4.035, 10.017, 21.089], [7.614, 4.984, 20.989], [0.561, 8.621, 24.639], [4.06, 9.991, 23.166], [9.155, 2.874, 18.918], [5.634, 9.01, 20.348], [0.561, 6.18, 24.696], [7.965, 7.37, 19.77], [5.804, 3.33, 22.691], [0.22, 4.468, 20.93], [4.138, 1.531, 16.979], [2.528, 8.784, 19.379], [5.865, 5.879, 18.175], [7.345, 7.379, 17.562], [6.548, 6.414, 15.292], [2.564, 4.127, 13.791], [5.666, 0.994, 12.467], [-0.291, 8.921, 15.932], [5.9, 3.5, 19.243], [3.257, 6.875, 17.713], [7.83, 8.139, 13.78], [4.32, 7.8, 15.215], [4.0, 1.764, 10.764], [5.802, 3.63, 16.632], [1.967, 8.774, 14.487], [7.462, 1.212, 17.152], [5.661, 10.396, 17.05], [-0.024, 3.808, 17.321]]}, "run_times": ["melt and quench of 2 cells with the learned potential PET-MAD, 64 runs (162 atoms): 2,029 to 4,530 s each on 4 vCPUs (AMD EPYC, Intel Xeon).", "r²SCAN relaxation, 128 runs (162 atoms): 105 to 1,453 s each on 16 vCPUs (AMD EPYC, Intel Xeon).", "HSE06 single point, 4 runs (162 atoms): 361 to 460 s each on 16 vCPUs (AMD EPYC)."]}